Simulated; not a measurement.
{"formula": "Pb2In2Si2O9", "space_group": "Pna2_1", "property": "relaxed structure and formation energy", "method": {"name": "r²SCAN", "program": "dft", "known_error": "On oxides and halides in our tests, it missed measured formation enthalpies by 0.07 eV per atom and volumes by 1% on average. Its competing phases and elements may have used any of our builds. Put on one zero, their energies agreed within 0.13 meV per atom in nine of ten, but about one magnetic run in fifty ended in another state."}, "notes": ["The values with spin–orbit coupling rest on a further run, with no atom moved. All the others leave it out. In our tests on four compounds of Pb, formation energies lay 0.12 eV per atom below measured enthalpies on average without the coupling, and 0.03 below with it.", "The hull is built from a list of measured and predicted phases of these elements, in the same method. Most of those were relaxed by a learned potential and then loosely by DFT, which in a few left the potential's cell as it was.", "Without spin–orbit coupling, which lowers free atoms of Tl, Pb, Bi and Po, the cohesive energy is too high.", "A label such as Pb1 counts that element's sites, in the structure's order.", "Our list of phases has no other structure of this formula, so none was compared.", "The gap in r²SCAN is typically 20 to 30% too narrow, by our tests.", "With spin–orbit coupling a gap in r²SCAN is usually too narrow, so it needn't be nearer the real one than the gap without."], "caution": "Some of these results are doubtful; see the notes after them.", "values": {"formation_energy_eV_per_atom": -2.208, "energy_above_hull_meV_per_atom": 0, "cohesive_energy_eV_per_atom": 5.23, "band_gap_eV": 3.79, "gap_is_direct": true, "least_direct_gap_eV": 3.79, "density_g_per_cm3": 6.52, "volume_Å3_per_atom": 14.34, "magnetic_order": "none", "formation_energy_with_spin_orbit_eV_per_atom": -2.168, "band_gap_with_spin_orbit_eV": 3.59, "least_direct_gap_with_spin_orbit_eV": 3.59, "dimensions_of_bonding": 3, "is_polar": true, "nearest_neighbours_Å": {"Si–O": 1.62, "In–O": 2.07, "Pb–O": 2.24}, "neighbours": {"Pb1": "5 O (3 at 2.24 to 2.47 and 2 at 2.94 to 3.03 Å) [2 more O at 3.16 to 3.22 Å]", "Pb2": "4 O at 2.33 to 2.54 Å [PbO₄, all to one side, with angles of 72 to 132°]", "In1 and In2": "6 O at 2.07 to 2.28 Å [InO₆ octahedron, angles 81 to 100°]", "Si1 and Si2": "4 O at 1.62 to 1.65 Å [SiO₄ tetrahedron, angles 103 to 114°]", "O1": "2 In at 2.07 and 2.09 Å and 1 Pb at 2.24 Å", "O2": "2 In at 2.09 and 2.11 Å (100° apart) and 2 Pb at 2.33 and 2.43 Å", "O3, O4, O7 and O8": "1 Si at 1.63 to 1.64 Å, 1 In at 2.20 to 2.25 Å and 1 Pb at 2.37 to 2.54 Å", "O5": "1 Si at 1.62 Å and 2 In at 2.15 and 2.20 Å", "O6": "1 Si at 1.63 Å, 2 In at 2.19 and 2.28 Å and 1 Pb at 2.94 Å", "O9": "2 Si at 1.64 and 1.65 Å (136° apart)"}, "shortest_distances_of_other_pairs_Å": {"Si–Si": 3.05, "In–In": 3.21, "In–Si": 3.26, "Pb–In": 3.51, "Pb–Si": 3.53, "Pb–Pb": 3.88}, "lowest_mixture_of_other_formulas": [{"formula": "PbSiO3", "space_group": "P2/c", "share_of_atoms": 0.667, "formation_energy_eV_per_atom": -2.371, "structure_is_from": "the Materials Project"}, {"formula": "In2O3", "space_group": "Ia-3", "share_of_atoms": 0.333, "formation_energy_eV_per_atom": -1.851, "structure_is_from": "the Materials Project"}], "energy_above_that_mixture_meV_per_atom": -11}, "measured": ["Measured at an unlisted temperature: a = 10.529 Å, b = 11.372 Å and c = 7.019 Å (Zeitschrift für Naturforschung B 52, 1213, 1997; COD 2002881). The relaxed volume is 2.4% larger. In the measured cell, the relaxed fractional coordinates put every atom within 0.24 Å of its measured place.", "Measured: volume 14.01 Å³/atom (diffraction)."], "structure": {"cell": {"a": 10.55, "b": 11.437, "c": 7.131}, "sites": [["Pb", "4a", 0.047, 0.0653, 0], ["Pb", "4a", 0.049, 0.5494, 0.5045], ["In", "4a", 0.0007, 0.7511, 0.9361], ["In", "4a", 0.2494, 0.089, 0.4531], ["Si", "4a", 0.2447, 0.3295, 0.1425], ["Si", "4a", 0.2486, 0.3399, 0.7157], ["O", "4a", 0.0668, 0.0955, 0.5606], ["O", "4a", 0.0681, 0.5889, 0.8374], ["O", "4a", 0.1067, 0.8431, 0.7051], ["O", "4a", 0.1092, 0.3647, 0.6243], ["O", "4a", 0.1733, 0.7438, 0.0959], ["O", "4a", 0.1691, 0.2296, 0.261], ["O", "4a", 0.1725, 0.456, 0.1436], ["O", "4a", 0.1769, 0.9646, 0.2386], ["O", "4a", 0.2355, 0.2818, 0.9251]], "relaxed_in": "r²SCAN", "before_relaxation": {"source": "a measured one from the Crystallography Open Database", "space_group": "Pna2_1", "cell": {"a": 10.529, "b": 11.372, "c": 7.019}, "sites": [["Pb", "4a", 0.0449, 0.065, 0], ["Pb", "4a", 0.059, 0.5474, 0.486], ["In", "4a", 0.0007, 0.7502, 0.9469], ["In", "4a", 0.2496, 0.0885, 0.4692], ["Si", "4a", 0.2457, 0.3315, 0.1616], ["Si", "4a", 0.2487, 0.3396, 0.7287], ["O", "4a", 0.065, 0.0957, 0.5758], ["O", "4a", 0.0681, 0.588, 0.847], ["O", "4a", 0.1054, 0.8383, 0.7113], ["O", "4a", 0.1159, 0.3671, 0.6261], ["O", "4a", 0.1704, 0.7416, 0.118], ["O", "4a", 0.1717, 0.2289, 0.2788], ["O", "4a", 0.1719, 0.4603, 0.1764], ["O", "4a", 0.1738, 0.9624, 0.2497], ["O", "4a", 0.223, 0.2847, 0.9431]]}}, "notes_on_the_results": {"notes": ["DFT reaches this structure both by itself and after a learned potential has taken the relaxation's first steps. No distortion of lower symmetry was looked for, except any that an order of spins or orbitals brings, so the crystal may be unstable against one.", "Through its 5 O, Pb1 shares edges with 3 In, and corners with 2 Pb (Pb–O–Pb 93°), 1 In and 4 Si. Through its 4 O, Pb2 shares edges with 2 In, and corners with 2 Pb (Pb–O–Pb 109°), 2 In and 2 Si. Through its 6 O, In1 shares edges with 2 Pb and 2 In, and corners with 2 Pb and 4 Si. Through its 6 O, In2 shares edges with 3 Pb and 2 In, and corners with 1 Pb and 4 Si. Through its 4 O, each Si shares corners with 3 Pb, 4 In and 1 Si (Si–O–Si 136°).", "The formation energy is relative to fcc Pb, tetragonal In, diamond Si and O₂ molecules.", "The relaxed crystal is itself among the listed phases, one from the Materials Project, and the Materials Project or the COD lists a sample in its space group.", "No moments survive from a start with parallel spins.", "The band gap is direct, at Γ.", "Its band edges weren't searched for again with spin–orbit coupling, so its gap with that may be too wide."]}, "run_times": {"relaxation_and_ground_state": ["The learned potential PET-MAD, first guess at the structure, which DFT may not use (60 atoms): 21 s on 4 vCPUs (AMD EPYC).", "r²SCAN single point, 3 runs (60 atoms): from 31 s (12 k-points, spin-polarised) to 44 s (54 k-points) on 16 vCPUs (AMD EPYC), summing to 1.8 min.", "r²SCAN single point (60 atoms, 12 k-points): 41 s on 4 vCPUs (AMD EPYC).", "r²SCAN relaxation, 2 runs (60 atoms, 12 k-points): 28 s (5 steps) and 31 s (6 steps) on 16 vCPUs (AMD EPYC).", "r²SCAN single point with band energies, 2 runs (60 atoms, 12 k-points): 19 s (bands at 4 k-points) and 53 s (bands at 45 k-points) on 16 vCPUs (AMD EPYC).", "r²SCAN+SOC single point with band energies (60 atoms, 12 k-points, bands at 9 k-points): 1.7 min on 16 vCPUs (AMD EPYC).", "Together these used 95 vCPU-minutes."]}}